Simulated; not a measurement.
{"formula": "Na2TlPuCl8", "space_group": "P2/m", "property": "effective masses", "method": {"name": "r²SCAN+rVV10 without spin–orbit coupling or phonons, as the bare bands' conductivity masses, averaged over each edge's carriers at 300 K", "program": "The DFT code and BoltzTraP2 26.3.1"}, "notes": ["A carrier's mass is the harmonic mean over directions.", "The distance to the next band is the least at one k-point, among the states within 0.1 eV of the edge.", "The moments are held in their order, which a real crystal may have lost at 300 K. Another order, even of nearly the same energy, can halve or double a heavy mass.", "Values are capped at 50 mₑ. A heavier mass is only rough, and the interpolation's noise can make it far too light.", "In reality an actinide's 5f bands are much changed by spin–orbit coupling and by correlation, which are left out, so the figures for any edge that is made of them are only a rough guide.", "The remaining notes are on the crystal's structure and ground state.", "A partly filled 5f shell has several states in r²SCAN, and a calculation can end in one that is up to 0.1 eV per atom above the lowest, with another gap and another ranking of the magnetic orders.", "r²SCAN puts the filled 5f levels of plutonium too high and the empty ones too low, so the real gap may be much wider than r²SCAN's, as it was by 1.5 to 2 eV in our tests of three dioxides.", "With spin–orbit coupling a gap in r²SCAN+rVV10 is usually too narrow, so it needn't be nearer the real one than the gap without.", "r²SCAN+rVV10 can choose the wrong magnetic order, or give one to a crystal that really has none."], "caution": "Some of these results are doubtful; see the notes after them.", "structure": {"cell": {"a": 6.165, "b": 8.294, "c": 6.328, "beta": 92.69}, "sites": [["Na", "2i", 0, 0.2482, 0], ["Tl", "1g", 0.5, 0, 0.5], ["Pu", "1h", 0.5, 0.5, 0.5], ["Cl", "2m", 0.2562, 0, 0.1727], ["Cl", "2n", 0.2396, 0.5, 0.1548], ["Cl", "4o", 0.267, 0.2428, 0.654]], "relaxed_in": "r²SCAN+rVV10", "starting_structure": "a calculated one from the Alexandria database"}, "values": {"electron_mass_mₑ": 0.88, "electron_masses_by_direction_mₑ": {"at 2° from [101]": 0.62, "along b": 0.68, "along [10−1]": 3.0}, "electron_density_of_states_mass_mₑ": 0.95, "effective_density_of_conduction_states_at_300_K_per_cm3": 2.3e+19, "distance_to_the_next_conduction_band_of_its_spin_eV": 0.54, "hole_mass_mₑ": "over 50", "hole_masses_by_direction_mₑ": {"along c": "over 50", "normal to the bc plane": "over 50", "along b": "over 50"}, "hole_density_of_states_mass_mₑ": 22, "effective_density_of_valence_states_at_300_K_per_cm3": 2.7e+21, "distance_to_the_next_valence_band_of_its_spin_eV": 0.11}, "ground_state": {"method": "r²SCAN+rVV10", "program": "dft", "energy_above_hull_meV_per_atom": 50, "magnetic_order": "antiferromagnetic", "kind_of_order_is_decided_in_this_method": false}, "notes_on_the_results": {"notes": ["Spin–orbit coupling, which is left out, takes much of r²SCAN+rVV10's gap, so the real masses may be far from these, and even several times lighter.", "Holes: 680 mₑ along c, over 100000 normal to the bc plane and over 100000 along b, with a harmonic mean of 2000. Their density-of-states mass, with all bands and valleys, is 22.4 mₑ. At the edge's own wavevector, the next band of its spin lies 0.12 eV lower. Among the states within 0.1 eV of the edge, that vertical distance falls to about 0.11 eV.", "The gap of these bands, 0.22 eV, is well under HSE06's, 1.97, so their edges may be other states than the real ones, or have other shapes.", "The magnetic cell is twice as large as the crystal's primitive cell. That folds the bands, so the next band can be the same one, brought from another wavevector.", "The remaining notes are on the crystal's structure and ground state.", "The crystal's relaxation moved far from the starting structure.", "The ground state's moments on plutonium are the spins alone, without the orbital moments that spin–orbit coupling brings. The real moments on plutonium, and their order, may be quite different, or they may vanish.", "The magnetic order is undecided, since the lowest states are too close to rank with confidence."], "on_the_method": {"known_error": "We have no test on magnets or on bands as narrow as its holes', whose masses depend strongly on the functional, and whose real carriers often hop as small polarons."}}, "run_times": {"this_property": ["r²SCAN+rVV10 single point with band energies, 6 runs (24 atoms, 63 k-points, spin-polarised): from 61 s (bands at 1 k-point) to 5.8 min (bands at 214 k-points) on 16 vCPUs, summing to 19 min.", "BoltzTraP2, band interpolation and Boltzmann transport (24 atoms, 10 bands, 426 irreducible k-points): 4 s on 4 vCPUs (Intel Xeon).", "Together these used 5.0 vCPU-hours."]}}